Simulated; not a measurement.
{"what": "The least recoil energy that knocks WF off a surface, as in sputtering and in the ion step of plasma atomic layer etching", "surface": "bare W(110), then modified (added F: 1 in the cell, or 1.2 per nm²)", "kick": "It's given to the group WF, led by its W, with ligands that it shared with its neighbours, along the outward normal. All its atoms get the same velocity, whereas a real collision usually hits one. Of a recoil of the W alone, only 91% would be the motion of the group as a whole, so its threshold could be quite different.", "series": "Other records change the material, its ending, the modifier, its coverage, the kicked atoms or the angle.", "method": "Born–Oppenheimer molecular dynamics in plane-wave PAW DFT, with r²SCAN in VASP, a cutoff of 400 eV and no dipole correction. It has a shifted 2×2 mesh, Gaussian smearing of 0.2 eV, whose free energy it follows, and the PAW files F and W.", "search": "The kicked atoms are given one common velocity, and the rest start still, at 0 K. Velocity Verlet moves them on VASP's forces, with no thermostat and a time step that keeps each move under about 0.1 Å. As bonds stretch, the electrons are solved again from spin-polarised starts, and a lower state is taken. A trial near the threshold then goes back to about where that state became the lower. The energy that it still gains is added to the outward motion of the kicked atoms and their ligands. A trial ends once the leading atom has turned back, or has come clear, with whatever it carries, by 2.5 Å more than the covalent radii's sum and at least 4 Å, or by 0.8 Å less once it's over the whole slab and pulled by under 0.2 eV/Å. One that does neither in 1.6 ps or 700 steps, or that nears the slab's next image, counts as not leaving. One that is clear counts as leaving if it has energy to spare. That is its kinetic energy along the normal, less the binding that remains and the numerical drift of the total energy, of which a hot molecule, or one with atoms that weren't kicked, is charged only its rise's share. The binding comes from the slab and the fragment calculated apart, each neutral and as it stands. Kicks are tried until one that takes it off and one that doesn't lie within 6%. That assumes that a stronger kick never does less, which can fail where the atom runs into others or can take them with it. Where that seemed likely, a weaker kick was tried too.", "limits": "This is one site and one direction, and counts only the first flight. What leaves is taken to be neutral, and the electrons stay in their lowest state that was found. Their total spin is free to change, which a real flight may be too quick for, and would then cost more. There are no vibrations, which would spread the threshold, and no spin–orbit coupling, which would lower it for a heavy open-shell atom. It isn't the ion energy at which sputtering begins, since an ion passes on only part of its energy, and that has to be turned outwards.", "check_against_measurements": "Three thresholds in r²SCAN were checked against electron-beam damage. A threshold's largest part is the energy to free an atom, which was checked by 24 elements' cohesive energies, without zero-point or spin–orbit terms. In r²SCAN those are a mean of 0.36 eV (6%) off, and the differences between elements 0.51 eV (25%), of which 94% have the right sign. The three thresholds meet the marks that were set beforehand, but those differences miss theirs, of 20%, so a comparison between elemental solids is rough. W's own cohesive energy is 8.06 eV, 9.4% under the measured one (Kittel, 2005). Its bonds to other elements weren't checked.", "slab": "W₆₀F, over 85 Å². The slab was cut from the bulk crystal, with 5 atomic layers. The lowest 2 are held at the bulk's places. The modified layer is the lowest, in r²SCAN+rVV10 in our DFT code, of those that learned potentials proposed after 7,409 trial structures. A plasma leaves a layer that is less ordered, and often thicker. Its lattice is r²SCAN+rVV10's, from our DFT code. Its free atoms were relaxed in r²SCAN in VASP, to a largest force of 0.04 eV/Å.", "threshold_in_r²SCAN": {"eV": 11.1, "between_eV": [10.83, 11.43], "found": "where the spare energy vanishes, by interpolation", "the_W_leaves_just_above_it_as": "WF", "ratio_to_the_frozen_removal_energy": 1.08}, "the_kicked_atoms": {"about": "In r²SCAN, before the kick. Bonds are judged by distance, up to 1.25 times the covalent radii's sum, but none is counted between a compound's cations, and only one for an H on a non-metal. Bader's charges scatter by about 0.1 e between like atoms.", "kicked_mass_Da": 202.8, "depth_of_the_W_under_the_highest_atom_Å": 1.62, "bonds_to_the_rest_Å": {"W–W": [2.69, 2.69, 2.69, 2.74, 2.77, 2.85, 3.11, 3.15, 3.2, 3.2], "F–W": [2.13]}, "bonds_within_the_group_Å": {"W–F": [2.13]}, "Bader_charges_e": {"the_kicked_W": 0.22, "the_whole_group": -0.48, "mean_of_the_atoms_that_hold_it": {"W": 0.02}}}, "frozen_removal_energy": {"about": "The energy to take the kicked atoms far away with every atom frozen, theirs and the slab's, as single points on the r²SCAN structure. The slab and the free atoms are each neutral, and each the lowest that a few starting spins led to. The other methods start from r²SCAN's electronic states, and only rVV10 has long-range dispersion. Nothing relaxes, so it's more than a desorption energy.", "eV": {"r²SCAN": 10.25, "r²SCAN+rVV10": 10.7, "PBEsol": 11.39, "RPBE": 9.2}, "the_methods": "agree that it costs energy", "spread_eV": 2.19, "spread_%_of_r²SCAN's": 21.4, "moments_in_r²SCAN_μB": {"free WF": 5, "the slab that is left": 0.0}}, "trials_in_r²SCAN": [{"kick_eV": 10.83, "outcome": "WF comes clear, but would fall back", "after_fs": 441, "steps_calculated": 155, "highest_rise_of_the_group's_centre_Å": 4.19, "kinetic_energy_along_the_normal_eV": 0.01, "binding_that_remains_eV": 0.17, "spare_eV": -0.22, "gained_by_changes_of_spin_state_eV": 0.04, "drift_of_the_total_energy_%_of_the_kick": 0.5}, {"kick_eV": 11.43, "outcome": "WF leaves", "after_fs": 285, "steps_calculated": 109, "highest_rise_of_the_group's_centre_Å": 4.4, "kinetic_energy_along_the_normal_eV": 0.47, "binding_that_remains_eV": 0.17, "spare_eV": 0.25, "gained_by_changes_of_spin_state_eV": 0.03, "drift_of_the_total_energy_%_of_the_kick": 0.4}, {"kick_eV": 12.13, "outcome": "WF leaves", "after_fs": 252, "steps_calculated": 90, "highest_rise_of_the_group's_centre_Å": 4.6, "kinetic_energy_along_the_normal_eV": 1.1, "binding_that_remains_eV": 0.13, "spare_eV": 0.94, "gained_by_changes_of_spin_state_eV": 0.03, "drift_of_the_total_energy_%_of_the_kick": 0.3}, {"kick_eV": 14.65, "outcome": "WF leaves", "after_fs": 201, "steps_calculated": 76, "highest_rise_of_the_group's_centre_Å": 4.98, "kinetic_energy_along_the_normal_eV": 3.47, "binding_that_remains_eV": 0.11, "spare_eV": 3.33, "gained_by_changes_of_spin_state_eV": 0.4, "drift_of_the_total_energy_%_of_the_kick": 0.3}], "the_slowest_flight_that_left": {"about": "In r²SCAN, after the kick of 11.43 eV. The rise, the kinetic energy and the pull are along the normal, for the centre of mass of the kicked atoms with any ligands that hung on them, less any that have broken away. Their moment is that within the PAW spheres, which hold only part of it.", "columns": ["fs", "rise_Å", "kinetic_energy_eV", "the_cell's_potential_energy_eV", "pull_back_eV_per_Å", "moment_μB"], "rows": [[16.26, 0.53, 10.27, 1.11, 3.15, 0.0], [33.6, 1.05, 8.7, 2.46, 2.98, 0.0], [51.79, 1.54, 6.98, 3.78, 4.23, 0.0], [72.48, 2.03, 4.96, 5.51, 3.55, 2.55], [98.46, 2.54, 3.24, 6.99, 3.22, 2.97], [131.09, 3.04, 1.87, 8.84, 2.29, 3.54], [173.58, 3.53, 1.03, 9.77, 1.19, 3.71], [229.16, 4.01, 0.61, 9.87, 0.58, 3.89]], "hardest_pull_eV_per_Å": 4.79, "at_a_rise_of_Å": 1.78, "as_WF_comes_clear": {"angle_from_the_normal_deg": 16, "kinetic_energy_of_its_sideways_motion_eV": 0.04, "kinetic_energy_of_its_rotation_and_vibration_eV": 0.19, "kinetic_energy_of_the_slab_eV": 0.55, "largest_move_of_an_atom_of_the_slab_Å": 0.2}}, "tests_of_the_method": {"The frozen removal energy in r²SCAN on a shifted 4×4 mesh": {"eV": 10.32, "difference_eV": 0.07, "difference_%": 0.7}}, "structure": {"about": "In Å, with atoms counted from 0.", "cell": [[10.485, 0.0, 0.0], [-3.813, 8.088, 0.0], [0.0, 0.0, 24.6]], "symbols": ["W", "W", "W", "W", "W", "W", "W", "W", "W", "W", "W", "W", "W", "W", "W", "W", "W", "W", "W", "W", "W", "W", "W", "W", "W", "W", "W", "W", "W", "W", "W", "W", "W", "W", "W", "W", "W", "W", "W", "W", "W", "W", "W", "W", "W", "W", "W", "W", "W", "W", "W", "W", "W", "W", "W", "W", "W", "W", "W", "W", "F"], "positions": [[-0.477, 4.718, 2.0], [0.0, 7.414, 2.0], [1.43, 0.674, 2.0], [1.906, 3.37, 2.0], [2.383, 6.066, 2.0], [4.289, 2.022, 2.0], [4.766, 4.718, 2.0], [5.242, 7.414, 2.0], [6.672, 0.674, 2.0], [7.149, 3.37, 2.0], [-2.86, 6.066, 2.0], [-0.953, 2.022, 2.0], [0.953, 5.392, 4.235], [5.242, 0.0, 4.235], [2.86, 1.348, 4.235], [3.336, 4.044, 4.235], [3.813, 6.74, 4.235], [5.719, 2.696, 4.235], [6.196, 5.392, 4.235], [0.0, 0.0, 4.235], [8.102, 1.348, 4.235], [-1.906, 4.044, 4.235], [-1.43, 6.74, 4.235], [0.477, 2.696, 4.235], [2.382, 6.068, 6.469], [6.677, 0.675, 6.469], [4.287, 2.025, 6.465], [4.767, 4.72, 6.472], [5.242, 7.411, 6.472], [7.144, 3.369, 6.469], [-2.859, 6.064, 6.469], [1.43, 0.671, 6.467], [-0.951, 2.019, 6.465], [-0.48, 4.716, 6.462], [0.003, 7.416, 6.462], [1.905, 3.373, 6.467], [3.82, 6.733, 8.722], [8.108, 1.337, 8.702], [5.713, 2.707, 8.702], [6.188, 5.399, 8.722], [-0.004, 0.005, 8.709], [-1.9, 4.034, 8.697], [-1.431, 6.74, 8.706], [2.86, 1.351, 8.699], [0.476, 2.692, 8.699], [0.954, 5.392, 8.706], [5.236, 0.01, 8.697], [3.34, 4.039, 8.709], [5.198, 7.435, 10.92], [-0.957, 1.981, 10.855], [7.157, 3.377, 10.835], [-2.791, 6.074, 10.816], [1.432, 0.679, 10.845], [-0.48, 4.693, 10.841], [0.003, 7.439, 10.841], [4.293, 2.063, 10.855], [1.904, 3.365, 10.845], [2.314, 6.058, 10.816], [6.663, 0.667, 10.835], [4.81, 4.697, 10.92], [5.004, 6.068, 12.538]], "held_atoms": [0, 1, 2, 3, 4, 5, 6, 7, 8, 9, 10, 11, 12, 13, 14, 15, 16, 17, 18, 19, 20, 21, 22, 23], "kicked_atoms": [48, 60], "direction_of_the_kick": [0, 0, 1], "moves_of_over_0.2_Å_by_the_end_of_the_trial_at_11.43_eV": {"W 48": [-0.15, -0.65, 4.6], "W 49": [0.07, 0.19, -0.01], "F 60": [0.56, 2.56, 2.41]}}, "run_times": ["r²SCAN relaxation in VASP (61 atoms): 1,454 s on 32 vCPUs (AMD EPYC).", "single point in VASP (r²SCAN), 8 runs (59 to 61 atoms): 153 to 1,090 s each on 32 vCPUs (AMD EPYC, Intel Xeon).", "single points of a free atom or molecule in VASP, in several spin states (r²SCAN), 5 runs (2 atoms): 219 to 454 s each on 16 vCPUs (AMD EPYC, Intel Xeon).", "a leg of a r²SCAN trajectory in VASP, 17 runs (61 atoms): 2,731 to 16,900 s each on 32 vCPUs (AMD EPYC, Intel Xeon).", "single points in VASP (r²SCAN, r²SCAN+rVV10, PBEsol, RPBE), 2 runs (59 to 61 atoms): 275 to 406 s each on 32 vCPUs (AMD EPYC, Intel Xeon).", "single points of a free atom or molecule in VASP, in several spin states (r²SCAN, r²SCAN+rVV10, PBEsol, RPBE) (2 atoms): 257 s on 16 vCPUs (AMD EPYC).", "r²SCAN single point in VASP, with Bader's charges by critic2 (61 atoms): 236 s on 32 vCPUs (Intel Xeon)."]}